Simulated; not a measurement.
{"formula": "OsP2", "space_group": "Pnnm", "property": "relaxed structure and ground state", "method": {"name": "revPBE", "program": "dft", "in_general": "The crystal is relaxed with density functional theory in a plane-wave PAW code, using revPBE, a GGA functional, with spin. DFT starts from a learned potential's guess (PET-MAD or PET-OMat) where that lies near the starting structure, and from the starting structure too where the guess goes far. A few collinear magnetic orders are tried wherever a moment survives, and the relaxation keeps the starting symmetry unless such an order lowers it. All this is at 0 K, for perfectly ordered crystals, without zero-point energy, spin–orbit coupling, a Hubbard U or long-range dispersion forces."}, "structure": {"cell": {"a": 5.142, "b": 5.95, "c": 2.958}, "sites": [["Os", "2a", 0, 0, 0], ["P", "4g", 0.1628, 0.3721, 0]], "relaxed_in": "revPBE", "starting_structure": "a measured one from the Crystallography Open Database", "before_relaxation": {"space_group": "Pnnm", "cell": {"a": 5.101, "b": 5.902, "c": 2.918}, "sites": [["Os", "2a", 0, 0, 0], ["P", "4g", 0.1634, 0.3723, 0]]}}, "values": {"volume_Å3_per_atom": 15.08, "density_g_per_cm3": 9.26, "formation_energy_eV_per_atom": -0.499, "band_gap_eV": 0.76, "least_direct_gap_eV": 1.04, "magnetic_order": "none"}, "measured": ["Measured at an unlisted temperature: a = 5.101 Å, b = 5.902 Å and c = 2.918 Å (Acta Chemica Scandinavica A 31, 253, 1977; COD 9009916). The relaxed volume is 3.0% larger. In the measured cell, the relaxed fractional coordinates put every atom within 0.01 Å of its measured place."], "notes_on_the_results": {"notes": ["Relaxed OsP₂: space group Pnnm, 6 atoms in the primitive cell, 15.08 Å³ per atom, 9.26 g/cm³", "Neighbours: Os has 6 P (2 at 2.37 and 4 at 2.40 Å) and 2 Os at 2.96 Å [OsP₆ octahedron, angles 76 to 104°]. P has 1 P at 2.26 Å and 3 Os (1 at 2.37 and 2 at 2.40 Å).", "Formation energy: −0.499 eV per atom, from hcp Os (space group P6_3/mmc) and black P (space group Cmce; measured enthalpies start from red P or else from white P, which lies higher).", "Magnetism: no moments survive from a start with parallel spins.", "Band gap (revPBE): 0.76 eV, indirect, from a point near k = (0, 0.37, 0.19) to a point near k = (0, 0, 0.15). The least direct gap is 1.04 eV, at a point near k = (0, 0, 0.06). Here k is in the reciprocal axes of the conventional cell."]}, "run_times": {"this_calculation": ["The learned potential PET-MAD, first guess at the structure, which DFT may not use (6 atoms): 11 s on 4 vCPUs (AMD EPYC).", "revPBE single point, 3 runs (6 atoms): from 6 s (108 k-points, spin-polarised) to 7 s (400 k-points) on 4 vCPUs (Intel Xeon), summing to 20 s.", "revPBE relaxation (6 atoms, 216 k-points, 7 steps): 11 s on 4 vCPUs (Intel Xeon).", "revPBE single point with band energies, 3 runs (6 atoms, 270 k-points): from 5 s (bands at 10 k-points) to 10 s (bands at 248 k-points) on 4 vCPUs (Intel Xeon), summing to 22 s.", "Together these used 4.3 vCPU-minutes."]}}